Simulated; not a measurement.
{"material": "amorphous Y₀.₉Si₀.₁O₁.₃₃N₀.₁₅ on GaN", "family": "amorphous insulators on GaN and silicon carbide", "design": {"channel": "GaN", "host": "Y", "guest": "Si", "share": 0.1, "nitrogen": 0.1}, "what": "one cell of amorphous Y₀.₉Si₀.₁O₁.₃₃N₀.₁₅", "formula": "Y36N6O53Si4", "method": "Quenched from the melt with the learned potential PET-MAD, which also gave the vibrations, and relaxed with its cell in r²SCAN (our DFT code). The gap with vibrations is from one snapshot, so its difference from the gap at rest is noisy. A gap is at Γ. It passes over one filled level for every 20 anions, and up to as many empty ones that are spread over fewer than ten atoms. The optical permittivity is from r²SCAN in VASP.", "check_against_measurements": {"summary": "Barriers for holes were compared with 18 photoemission values from three groups, mostly of simple oxides on GaN. A change of insulator within one group's values was 0.63 eV off, against 1.03 eV for predicting no change, but among the metal oxides alone it was hardly better than predicting no change. Barriers for electrons failed the same check (1.6 eV off, no better than no change), and oxynitrides, the interface's own dipole and the other properties are unchecked.", "properties": {"barrier for holes": {"bar": "missed, with an error in a change of 0.63 eV, where 0.5 was allowed and predicting no change gives 1.03", "least_change_taken_as_resolved": "0.65 eV"}}, "failed": {"barrier for electrons": "an error in a change of 1.63 eV, against a bar of 0.50 and 1.60 for predicting no change"}}, "known_limit": "Against 12 measured cases on GaN and SiC, ten of this method's conduction edges were within about 0.8 eV, as often high as low. MgO's was about 3 eV too low, and that of an oxide of Al and Ti 1.5 eV too high. So a change in the barrier for electrons between insulators was no better than predicting none.", "caveats": ["By our own rule, a cell is partly crystallised if its cations' strongest Bragg peak is over half a perfect crystal's. Glassy ones have 0.15 to 0.4 of it, and some lie between.", "The hybrid's gaps of these glasses can miss those of real films by about 2 eV either way. Silica's is 9.9 eV against a measured 8.9 (Afanas'ev and Stesmans, 2000), and MgO's barriers on GaN are 2.3 eV for holes and 0.1 for electrons, against a measured 1.2 and 2.8 (Supardan and colleagues, 2019)."], "quench_ps": 13.8, "partly_crystallised": false, "density_g_cm3": 4.662, "optical_permittivity_zz": 3.817, "gap_ev": {"r2scan": 3.292, "hse06": 4.15, "dielectric_dependent_pbe0": 4.975, "dielectric_dependent_pbe0_with_vibrations": 4.845}, "cations": {"Si": {"anions_around": 4.0, "median_bond_angstrom": 1.665}, "Y": {"anions_around": 6.083, "median_bond_angstrom": 2.298}}, "largest_force_left_ev_angstrom": 0.06, "structure_from_learned_potential": {"lattice_angstrom": [[11.518, 0.0, 0.0], [0.0, 11.518, 0.0], [0.0, 0.0, 11.518]], "sites_fractional": [["Y", 0.3373, 0.2938, 0.0694], ["Y", 0.0776, 0.5364, 0.3845], ["O", 0.7231, 0.7639, 0.4898], ["Si", 0.9665, 0.5297, 0.6874], ["Y", 0.1396, 0.7356, 0.1696], ["O", 0.9923, 0.3228, 0.9499], ["Y", 0.6254, 0.9236, 0.418], ["Y", 0.5034, 0.0971, 0.9173], ["O", 0.8453, 0.1961, 0.7424], ["O", 0.9568, 0.4494, 0.564], ["Y", 0.3402, 0.9603, 0.1953], ["N", 0.8808, 0.4684, 0.7872], ["Y", 0.421, 0.3316, 0.8027], ["Y", 0.9777, 0.2477, 0.6008], ["O", 0.4618, 0.8422, 0.0894], ["O", 0.9069, 0.5117, 0.0336], ["O", 0.8031, 0.232, 0.4949], ["Y", 0.872, 0.7746, 0.3574], ["O", 0.1736, 0.6257, 0.5248], ["O", 0.9865, 0.8042, 0.0564], ["Y", 0.1095, 0.7533, 0.6513], ["Y", 0.5857, 0.6265, 0.5121], ["Y", 0.7949, 0.4065, 0.4209], ["O", 0.1039, 0.5457, 0.7329], ["O", 0.1938, 0.766, 0.8269], ["O", 0.4319, 0.4526, 0.1261], ["N", 0.4548, 0.6696, 0.907], ["O", 0.9324, 0.1749, 0.1708], ["Y", 0.5448, 0.1671, 0.2406], ["O", 0.1924, 0.0634, 0.2662], ["Y", 0.2449, 0.4544, 0.6052], ["O", 0.4233, 0.112, 0.1039], ["Si", 0.4955, 0.5803, 0.7982], ["O", 0.5834, 0.2228, 0.7277], ["Si", 0.8936, 0.4233, 0.9235], ["Y", 0.3139, 0.7195, 0.4377], ["Y", 0.8505, 0.1542, 0.9378], ["Y", 0.6449, 0.9238, 0.1219], ["O", 0.2443, 0.8744, 0.5584], ["Y", 0.867, 0.1036, 0.353], ["O", 0.5098, 0.2787, 0.9778], ["O", 0.2618, 0.6632, 0.0476], ["Y", 0.0531, 0.0264, 0.1371], ["Y", 0.0012, 0.3469, 0.1497], ["Y", 0.4477, 0.6472, 0.1031], ["Y", 0.4144, 0.9406, 0.6218], ["O", 0.4032, 0.5492, 0.4912], ["O", 0.503, 0.9798, 0.2851], ["O", 0.5233, 0.5971, 0.3007], ["O", 0.1293, 0.2935, 0.6916], ["O", 0.2396, 0.5996, 0.2886], ["O", 0.9852, 0.6582, 0.2601], ["N", 0.0271, 0.0758, 0.9446], ["O", 0.9938, 0.8858, 0.7294], ["O", 0.571, 0.6585, 0.7036], ["O", 0.0565, 0.1376, 0.4626], ["Y", 0.3724, 0.46, 0.3227], ["Y", 0.7144, 0.0922, 0.6427], ["O", 0.3684, 0.3081, 0.6232], ["O", 0.681, 0.0649, 0.992], ["Y", 0.1432, 0.2261, 0.8624], ["O", 0.7466, 0.8102, 0.2256], ["N", 0.4576, 0.9317, 0.8103], ["O", 0.7739, 0.3425, 0.945], ["O", 0.7037, 0.067, 0.273], ["Y", 0.3389, 0.8342, 0.9301], ["Y", 0.1152, 0.9506, 0.422], ["O", 0.3685, 0.5253, 0.7466], ["O", 0.716, 0.9253, 0.7269], ["O", 0.0002, 0.8189, 0.4941], ["O", 0.7147, 0.7994, 0.9854], ["O", 0.2552, 0.3882, 0.9232], ["O", 0.9545, 0.3991, 0.3212], ["O", 0.9688, 0.9456, 0.292], ["O", 0.4817, 0.8065, 0.502], ["O", 0.6466, 0.4283, 0.5534], ["O", 0.9258, 0.6597, 0.6542], ["Y", 0.8326, 0.6959, 0.0858], ["Y", 0.8476, 0.8368, 0.6233], ["O", 0.2051, 0.9098, 0.0567], ["O", 0.2332, 0.8365, 0.3064], ["O", 0.6569, 0.3954, 0.2571], ["N", 0.5729, 0.4622, 0.8367], ["Y", 0.6104, 0.8089, 0.8308], ["O", 0.326, 0.174, 0.8801], ["Y", 0.7105, 0.3753, 0.7342], ["Y", 0.0538, 0.8896, 0.9018], ["Y", 0.6145, 0.4184, 0.0211], ["Si", 0.6464, 0.539, 0.2568], ["N", 0.4165, 0.2622, 0.3518], ["O", 0.2034, 0.4, 0.4292], ["O", 0.1826, 0.3101, 0.1869], ["O", 0.545, 0.0629, 0.5378], ["Y", 0.2147, 0.2268, 0.3588], ["O", 0.7437, 0.5807, 0.3501], ["O", 0.6577, 0.5839, 0.1221], ["Y", 0.511, 0.2646, 0.5274], ["Y", 0.2357, 0.5746, 0.8831], ["O", 0.7963, 0.9879, 0.4978]]}, "structure_after_r2scan": {"lattice_angstrom": [[11.259, -0.187, 0.219], [-0.187, 11.467, 0.056], [0.219, 0.056, 11.72]], "sites_fractional": [["Y", 0.3356, 0.2931, 0.0614], ["Y", 0.0718, 0.5267, 0.3833], ["O", 0.7299, 0.7579, 0.4933], ["Si", 0.9736, 0.5249, 0.6802], ["Y", 0.1422, 0.7452, 0.1747], ["O", 0.9825, 0.3237, 0.9564], ["Y", 0.6271, 0.9166, 0.4142], ["Y", 0.506, 0.108, 0.9148], ["O", 0.8473, 0.174, 0.7601], ["O", 0.9928, 0.4529, 0.5584], ["Y", 0.3504, 0.9749, 0.2011], ["N", 0.8938, 0.4314, 0.7651], ["Y", 0.4134, 0.3322, 0.7858], ["Y", 0.9768, 0.2563, 0.6209], ["O", 0.4529, 0.8314, 0.1067], ["O", 0.9196, 0.5405, 0.9829], ["O", 0.7999, 0.2467, 0.5465], ["Y", 0.8721, 0.772, 0.3566], ["O", 0.1721, 0.6253, 0.5121], ["O", 0.9909, 0.8226, 0.067], ["Y", 0.117, 0.7496, 0.6506], ["Y", 0.5879, 0.6183, 0.5133], ["Y", 0.7632, 0.3732, 0.4026], ["O", 0.1075, 0.5548, 0.7298], ["O", 0.2054, 0.7736, 0.8229], ["O", 0.4314, 0.4471, 0.127], ["N", 0.4598, 0.6481, 0.92], ["O", 0.9222, 0.1629, 0.1803], ["Y", 0.5595, 0.1966, 0.2286], ["O", 0.1899, 0.0612, 0.2696], ["Y", 0.2442, 0.4553, 0.595], ["O", 0.4241, 0.1231, 0.0975], ["Si", 0.4836, 0.589, 0.7878], ["O", 0.5777, 0.2121, 0.7301], ["Si", 0.8917, 0.4234, 0.9088], ["Y", 0.321, 0.7148, 0.4238], ["Y", 0.847, 0.1564, 0.9453], ["Y", 0.6373, 0.9113, 0.118], ["O", 0.2567, 0.8663, 0.5591], ["Y", 0.8773, 0.1122, 0.3732], ["O", 0.5068, 0.2997, 0.957], ["O", 0.2403, 0.6637, 0.041], ["Y", 0.0496, 0.0191, 0.1403], ["Y", 0.9954, 0.3329, 0.1513], ["Y", 0.4131, 0.6362, 0.1212], ["Y", 0.4306, 0.8927, 0.64], ["O", 0.4042, 0.5472, 0.4871], ["O", 0.5398, 0.0009, 0.267], ["O", 0.5227, 0.6093, 0.29], ["O", 0.142, 0.2959, 0.698], ["O", 0.2634, 0.6038, 0.2707], ["O", 0.9833, 0.6516, 0.2523], ["N", 0.0262, 0.0748, 0.9516], ["O", 0.0009, 0.8797, 0.7298], ["O", 0.5327, 0.6943, 0.6963], ["O", 0.0495, 0.1409, 0.4698], ["Y", 0.3896, 0.4482, 0.3271], ["Y", 0.7119, 0.082, 0.653], ["O", 0.3756, 0.3124, 0.608], ["O", 0.6754, 0.0729, 0.0134], ["Y", 0.1406, 0.2269, 0.8665], ["O", 0.7352, 0.8415, 0.2535], ["N", 0.4726, 0.9278, 0.8322], ["O", 0.7633, 0.358, 0.9477], ["O", 0.6973, 0.1919, 0.3528], ["Y", 0.3414, 0.8285, 0.9441], ["Y", 0.1217, 0.9493, 0.427], ["O", 0.3554, 0.5303, 0.7428], ["O", 0.723, 0.9125, 0.7313], ["O", 0.0029, 0.8113, 0.4929], ["O", 0.727, 0.7938, 0.9935], ["O", 0.2481, 0.3885, 0.9241], ["O", 0.9466, 0.3808, 0.3229], ["O", 0.9695, 0.947, 0.3057], ["O", 0.4895, 0.7947, 0.484], ["O", 0.6358, 0.422, 0.5399], ["O", 0.9188, 0.6513, 0.6608], ["Y", 0.8493, 0.6879, 0.0815], ["Y", 0.8522, 0.8302, 0.6222], ["O", 0.2153, 0.9156, 0.0669], ["O", 0.237, 0.841, 0.31], ["O", 0.6214, 0.4004, 0.265], ["N", 0.5769, 0.4772, 0.7934], ["Y", 0.618, 0.8033, 0.8448], ["O", 0.3234, 0.1748, 0.8785], ["Y", 0.7081, 0.3633, 0.7079], ["Y", 0.0577, 0.8951, 0.8983], ["Y", 0.5973, 0.4579, 0.9839], ["Si", 0.6446, 0.5425, 0.2535], ["N", 0.4102, 0.2461, 0.3478], ["O", 0.2089, 0.4035, 0.4156], ["O", 0.1736, 0.2978, 0.1802], ["O", 0.5376, 0.0354, 0.5532], ["Y", 0.2051, 0.2265, 0.3539], ["O", 0.7429, 0.5718, 0.348], ["O", 0.6808, 0.5766, 0.122], ["Y", 0.5078, 0.2308, 0.5149], ["Y", 0.222, 0.5709, 0.8818], ["O", 0.7932, 0.9897, 0.5001]]}, "run_times": ["r²SCAN and HSE06 on the channel's crystal in our DFT code (4 atoms): 11 s on 16 vCPUs (Intel Xeon).", "melt, quench and vibrations of the glass with PET-MAD, 6 runs (99 atoms): 2,158 to 2,741 s each on 4 vCPUs (AMD EPYC).", "r²SCAN relaxation of the glass in our DFT code, 6 runs (99 atoms): 175 to 504 s each on 16 vCPUs (AMD EPYC, Intel Xeon).", "levels of the glass in our DFT code, once with HSE06 and twice with dielectric-dependent PBE0, 6 runs (99 atoms): 181 to 263 s each on 16 vCPUs (AMD EPYC).", "melt and quench of the insulator on the channel with PET-MAD, 10 runs (283 atoms): 1,406 to 5,101 s each on 16 vCPUs (AMD EPYC).", "r²SCAN relaxation of the stack in our DFT code, 10 runs (373 atoms): 335 to 812 s each on 16 vCPUs (AMD EPYC, Intel Xeon)."]}